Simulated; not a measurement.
{"formula": "CsGeCl3", "space_group": "R3m", "property": "the band gap in the modified Becke–Johnson potential, a semilocal stand-in for a hybrid", "method": {"name": "the mBJ potential, starting from the crystal as relaxed in r²SCAN+rVV10", "program": "VASP 6.6.1", "run_in": "mBJ", "in_general": "Tran and Blaha's potential (2009) is made for gaps. It is self-consistent on the ground state's structure and magnetic order, without spin–orbit coupling. In our tests against measured gaps, it erred by 0.2 eV without bias for 29 common s–p semiconductors, where r²SCAN was 0.55 too low. mBJ averaged 0.7 too low for wide-gap insulators, 0.4 for empty d shells and 1.3 for copper(I). Open d shells can be far off. VASP gives the potential and its levels, and our own scripts find the band edges.", "caveats": ["The authors of mBJ fitted its two parameters to the measured band gaps of 23 solids, and this crystal may have been among them."]}, "values": {"band_gap_in_mBJ_in_eV": 2.35, "excess_of_the_least_direct_gap_over_the_band_gap_in_mBJ_in_eV": 0}, "structure": {"cell": {"a": 7.573, "c": 9.294}, "sites": [["Cs", "3a", 0, 0, 0], ["Ge", "3a", 0, 0, 0.4859], ["Cl", "9b", 0.1534, 0.8466, 0.3485]], "relaxed_in": "r²SCAN+rVV10", "starting_structure": "a calculated one from the Materials Project"}, "notes_on_the_results": {"notes": ["Band gap in mBJ, by VASP, on the structure that r²SCAN+rVV10 gave: 2.35 eV, direct, at the zone-boundary point k = (0, 0, 1.5). Here k is in the reciprocal axes of the conventional cell.", "The potential's strength c, which follows from the cell's mean of |∇ρ|/ρ, is 1.34. Becke and Johnson's own potential has c = 1.", "Band gap in r²SCAN+rVV10 itself, by our DFT code in the ground state: 1.99 eV, direct, at the zone-boundary point k = (0, 0, 1.5)."]}, "run_times": {"this_calculation": ["VASP, mBJ ground state and band-edge search (5 atoms, 54 k-points): 58 s on 16 vCPUs (AMD EPYC)."]}}